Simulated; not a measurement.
{"series": "CH3C(O)NC*, on the clean faces of conductors", "what_changes": "the face", "about": "These values are gathered from the members' own records, and the series may have further members that aren't given here. A pair of members is compared in the methods that have both. The methods disagree on it if two put it in opposite orders, each by more than any stated margin, and it's otherwise too close to tell if one is within that margin. Signs are counted likewise. A percentage is null where the mean size is within the margin. Agreement between methods doesn't show that they're right.", "quantities": [{"quantity": "the energy of 3 CH4(g) + NH3(g) + H2O(g) → CH3C(O)NC* + 7 H2(g), in eV", "methods_and_checks": ["Plane-wave PAW DFT. rev-vdW-DF2 made the structures and vibrations, from starts that learned potentials proposed, and r²SCAN+rVV10, optB88-vdW and RPBE are single points on those structures. optB88-vdW is close kin to rev-vdW-DF2, so their agreement shows little, and RPBE has no dispersion, so it binds large fragments too weakly. A star marks what is adsorbed. Each fragment is alone in its cell on a clean face, where a film that grows is crowded and rough. Energies are electronic, with no zero-point energy unless they say so. Against 9 binding energies of H, O and small molecules on Ru, Rh and Ir, derived from measurements, the mean absolute error was 0.33 eV (29% of the mean size) in rev-vdW-DF2, 0.49 (43%) in r²SCAN+rVV10, 0.33 (29%) in optB88-vdW and 0.29 (25%) in RPBE. In rev-vdW-DF2, all of them were too strong. RPBE's error is mostly that of NH₃ and two alkanes, which it binds too weakly or not at all. In rev-vdW-DF2, 7 differences between them of over 0.2 eV (0.61 on average) were 25% off, and 100% had the right sign. So rev-vdW-DF2 missed our pass mark (0.2 eV and 25%, with differences under 50% off and 85% right in sign). Trends between faces are barely tested. No measured case had a halogen, a precursor or a large ligand, or was on Mo or a compound."], "members": [{"member": "Co(0001)", "rev-vdW-DF2": 3.48, "r²SCAN+rVV10": 4.29, "optB88-vdW": 3.37, "RPBE": 4.93}, {"member": "Cu(111)", "rev-vdW-DF2": 4.85, "r²SCAN+rVV10": 5.21, "optB88-vdW": 4.72, "RPBE": 6.09}, {"member": "Ir(111)", "rev-vdW-DF2": 3.33, "r²SCAN+rVV10": 3.69, "optB88-vdW": 3.28, "RPBE": 4.75}, {"member": "Ni(111)", "rev-vdW-DF2": 3.42, "r²SCAN+rVV10": 3.93, "optB88-vdW": 3.3, "RPBE": 4.79}, {"member": "Rh(111)", "rev-vdW-DF2": 3.27, "r²SCAN+rVV10": 3.62, "optB88-vdW": 3.19, "RPBE": 4.65}, {"member": "Ru(0001)", "rev-vdW-DF2": 2.95, "r²SCAN+rVV10": 3.32, "optB88-vdW": 2.88, "RPBE": 4.35}, {"member": "Ru(10-15)", "rev-vdW-DF2": 2.52, "r²SCAN+rVV10": 2.88, "optB88-vdW": 2.5, "RPBE": 4.17}], "agreement": {"margin": 0.05, "all methods but RPBE": {"on_each_member's_sign": {"agree": 7, "disagree": 0}, "on_each_pair's_order": {"agree": 20, "disagree": 0, "too_close_to_tell": 1}}, "all methods": {"on_each_member's_sign": {"agree": 7, "disagree": 0}, "on_each_pair's_order": {"agree": 20, "disagree": 0, "too_close_to_tell": 1}}, "r²SCAN+rVV10 against rev-vdW-DF2": {"on_each_member's_sign": {"agree": 7, "disagree": 0}, "on_each_pair's_order": {"agree": 21, "disagree": 0}, "mean_difference": 0.446, "mean_absolute_difference_as_percent_of_the_mean_size": 13.1, "mean_absolute_difference_in_changes_between_members_as_percent_of_their_mean_size": 20.6}, "optB88-vdW against rev-vdW-DF2": {"on_each_member's_sign": {"agree": 7, "disagree": 0}, "on_each_pair's_order": {"agree": 20, "disagree": 0, "too_close_to_tell": 1}, "mean_difference": -0.0829, "mean_absolute_difference_as_percent_of_the_mean_size": 2.4, "mean_absolute_difference_in_changes_between_members_as_percent_of_their_mean_size": 6.2}, "RPBE against rev-vdW-DF2": {"on_each_member's_sign": {"agree": 7, "disagree": 0}, "on_each_pair's_order": {"agree": 20, "disagree": 0, "too_close_to_tell": 1}, "mean_difference": 1.42, "mean_absolute_difference_as_percent_of_the_mean_size": 41.6, "mean_absolute_difference_in_changes_between_members_as_percent_of_their_mean_size": 17.4}}}]}